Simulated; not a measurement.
{"formula": "Nb3C2As", "space_group": "P6_3/mmc", "property": "plasma frequency and Fermi velocity", "method": {"name": "r²SCAN", "program": "The DFT code and BoltzTraP2 26.3.1", "known_error": "In our tests on 28 metals, its plasma frequencies missed the measured ones by 13% in the median and were mostly too high, most of all in the magnets Fe and FeSn, at 1.7 and 2.6 times the measured."}, "notes": ["BoltzTraP2 interpolated the bands from 770 irreducible k-points. The sums over the Fermi surface are at 300 K, without spin–orbit coupling. The plasma frequency is Drude's, unscreened. All electrons are taken to have one mean free path λ, which isn't calculated. Correlations that make electrons heavier are left out."], "structure": {"cell": {"a": 3.257, "c": 17.36}, "sites": [["Nb", "2a", 0, 0, 0], ["Nb", "4f", "1/3", "2/3", 0.1397], ["C", "4f", "1/3", "2/3", 0.5748], ["As", "2b", 0, 0, 0.25]], "relaxed_in": "r²SCAN", "starting_structure": "a calculated one from the Open Quantum Materials Database"}, "values": {"plasma_frequency_eV": 4.61, "rms_fermi_velocity_1e5_m_per_s": 3.98, "resistivity_times_mean_free_path_1e-16_ohm_m2": 10.7, "lowest_plasma_frequency_eV": 4.41, "highest_plasma_frequency_eV": 4.98, "resistivity_times_mean_free_path_along_best_axis_1e-16_ohm_m2": 10.3, "resistivity_times_mean_free_path_along_worst_axis_1e-16_ohm_m2": 11.0}, "ground_state": {"method": "r²SCAN", "program": "dft", "energy_above_hull_meV_per_atom": 62, "magnetic_order": "none"}, "notes_on_the_results": {"notes": ["The plasma frequency is 4.41 eV in the ab plane and 4.98 along c, with a root mean square of 4.61. On their own k-mesh, these sums have 0.68 states per eV and atom at the Fermi level.", "The resistivity times λ is 11.0 × 10⁻¹⁶ Ω m² in the ab plane and 10.3 along c, with a harmonic mean of 10.7."]}, "run_times": {"this_property": ["r²SCAN single point with band energies (12 atoms, 432 k-points, bands at 48 k-points): 17 s on 4 vCPUs (Intel Xeon).", "r²SCAN single point with band energies, 6 runs (12 atoms, 432 k-points): from 7 s (bands at 320 k-points) to 25 s (bands at 770 k-points) on 16 vCPUs, summing to 80 s.", "BoltzTraP2, band interpolation and Boltzmann transport, 4 runs (12 atoms, 8 bands): from 10 s (48 irreducible k-points) to 17 s (770 irreducible k-points) on 4 vCPUs (AMD EPYC), summing to 52 s.", "Together these used 26 vCPU-minutes."]}}